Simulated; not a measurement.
{"material": "amorphous SiO₂/largely crystalline HfO₂ with an oxide layer of 50% Li and 50% P", "family": "dipole layers between amorphous silica and largely crystalline hafnia", "design": {"dopant": "Li", "codopant": "P", "share": 50}, "added_cations_1e14_per_cm2": {"Li": 3.63, "P": 3.63}, "method": "Learned potentials made this structure. NEP89 quenched the two films, and PET-MAD relaxed them, and then, with every mass set to 25 u, melted the middle of the stack at 5000 K, held it at 3200 K for 4.5 ps, cooled it to 1400 K in 9 ps and then to 100 K, and relaxed it. r²SCAN at 500 eV (PAW, Γ point, dipole correction) then relaxed it for up to 12 steps, towards 0.12 eV/Å. Atoms tagged 0 stayed where the potentials put them, and those tagged 2 moved as one body. The undoped stacks' and crystalline oxides' values were calculated beforehand in the DFT code, with the same PAW files. A threshold shift is the vacuum step of a blank, which is the same stack with a layer of HfO₂, less this stack's. In trials with P alone, no chain of bonds joined the silica to the hafnia in 3 of 16 cells. The shift of such a cell is that of two separate faces with the oxide between them, and not of a bonded gate stack.", "check_against_measurements": "This method missed its check: for six elements, differences between mean shifts were 0.32 V off, where 0.25 was allowed and predicting no change gives 0.44. That supports a large change's direction, and not its size. The other quantities are unchecked. No measured shift was compared for Li. No measured shift was compared for P.", "limits": "There is no silicon channel, gate metal or fixed charge, and the layer was put at the interface by hand. The potentials have no explicit long-range electrostatics. PET-MAD's energies favour large dipoles more than r²SCAN's do, so it probably exaggerates differences between layers. The slab's free faces can set its gap. The melt's height is fixed by an assumed volume for each oxide, which the added thickness mostly repeats.", "note": "This is one small glass. Its step scatters from glass to glass by 0.6 to 1.2 V, depending on the layer, so only the mean of many is a prediction. A state's shares are as the DFT code divides it among the atoms, and another division would give other shares.", "zero_of_the_shifts": "The blank only adds HfO₂ to HfO₂, which should shift nothing, yet its vacuum step lies 0.26 ± 0.05 V from that of the stack with no layer, for an unknown cause. So the zero of these shifts is unsure by about that much, and those from the blank were mostly more negative than the measured ones.", "threshold_shift_of_all_cells_V": {"mean": -0.717, "standard_error": 0.1, "cells": 127, "mean_from_the_stack_with_no_layer": -0.445}, "r2SCAN": {"vacuum_step_hafnia_less_silica_eV": -1.48, "slab_gap_eV": 4.184, "highest_filled_state_shares": {"O": 0.95, "Si": 0.0, "Hf": 0.03, "P": 0.01, "Li": 0.0}, "lowest_empty_state_shares": {"O": 0.38, "Si": 0.0, "Hf": 0.62, "P": 0.0, "Li": 0.0}, "threshold_shift_V": -0.065, "largest_force_left_eV_per_angstrom": 0.073, "dopants": {"Li": {"effective_coordination_number": 3.12, "oxygen_bond_angstrom": 1.954, "share_of_its_oxygens_on_Si": 0.55, "share_of_its_oxygens_on_Hf": 0.45}, "P": {"effective_coordination_number": 3.89, "oxygen_bond_angstrom": 1.541, "share_of_its_oxygens_on_Si": 0.38, "share_of_its_oxygens_on_Hf": 0.5}}, "Si_O_Si_bridges": 43, "oxygens_on_one_Si": 10, "O_O_bonds": 0}, "structure_from_the_learned_potentials": {"cell_angstrom": [10.5, 10.5, 29.0], "elements": "O Si Si Si O O O Si O O O O O O O Si O O Si Si O O Si O O Si O O Si O Si O Si O Si O O O Si O O O O O Si Si O O O Si O O O O Si O O Si O O O O O Si O Si O Si Si Si O O O O O Hf O Hf O O Hf Hf Hf Hf Hf O O O Hf O O O O Hf O Hf O O O O O O O O O O O O O Hf O Hf Hf O Hf Hf O O O O Hf Hf O O O Hf O O Hf O Hf Hf Hf O O O Hf O O O O Hf O O O P O O O P O O O P O O Li O Li Li P O O Li", "tags": "11101010011010101100010010001110100001111110111101101010100001010011101011112111111121212122222122121222122212212221111121112221112222112212212111111111111111111111", "positions_angstrom": [[3.234, 8.135, 12.078], [7.391, 9.866, 10.311], [1.841, 7.309, 12.069], [6.634, 8.382, 7.597], [8.193, 4.354, 14.159], [3.826, 2.789, 8.912], [6.526, 0.672, 10.778], [9.465, 2.589, 8.365], [0.504, 2.255, 7.901], [0.993, 7.73, 13.431], [0.94, 7.697, 10.77], [0.215, 10.23, 7.859], [7.4, 8.906, 11.664], [9.564, 5.928, 6.178], [4.114, 0.026, 11.535], [0.152, 10.073, 6.223], [0.243, 3.973, 12.57], [6.717, 4.467, 11.828], [8.408, 1.641, 5.928], [4.251, 2.934, 7.372], [5.741, 6.997, 7.599], [5.07, 0.894, 15.791], [5.97, 5.375, 7.52], [7.142, 5.053, 6.456], [6.31, 6.745, 10.699], [5.689, 0.572, 6.19], [8.088, 7.968, 7.054], [10.138, 7.206, 8.488], [9.853, 0.942, 10.692], [2.02, 5.719, 12.119], [5.995, 5.175, 10.495], [8.391, 1.663, 7.563], [3.728, 3.432, 10.378], [6.766, 9.087, 9.039], [2.854, 0.858, 6.236], [1.548, 0.157, 5.564], [4.211, 0.313, 5.52], [0.903, 0.764, 10.087], [10.312, 6.769, 10.024], [8.931, 6.907, 10.883], [4.398, 4.905, 10.51], [10.138, 9.693, 14.573], [2.191, 3.463, 10.801], [4.683, 4.481, 7.073], [1.1, 9.193, 14.095], [3.429, 9.625, 12.659], [7.362, 6.623, 13.096], [9.336, 2.333, 9.954], [3.076, 2.492, 6.311], [6.896, 5.07, 13.367], [0.341, 5.239, 10.143], [6.43, 4.784, 8.956], [8.916, 10.258, 10.021], [9.149, 4.119, 7.968], [7.538, 7.287, 11.61], [2.651, 0.53, 7.846], [4.391, 9.734, 13.997], [9.586, 7.378, 6.955], [9.504, 0.503, 5.53], [8.792, 3.213, 5.529], [6.974, 1.133, 5.34], [4.673, 2.536, 11.331], [6.045, 9.573, 6.684], [5.287, 1.125, 11.7], [5.433, 1.809, 7.227], [8.686, 4.574, 6.475], [9.58, 0.981, 12.249], [9.608, 9.913, 16.129], [1.112, 4.521, 11.394], [1.196, 0.878, 8.48], [8.707, 8.692, 16.587], [10.424, 8.464, 6.057], [8.439, 3.038, 19.756], [3.255, 2.535, 17.81], [1.482, 2.618, 20.071], [8.557, 7.003, 17.89], [10.204, 1.294, 21.845], [3.062, 3.779, 19.505], [5.067, 7.93, 19.961], [7.038, 5.678, 18.612], [4.928, 1.323, 17.972], [10.401, 3.811, 19.517], [10.347, 9.426, 19.562], [6.639, 9.296, 19.446], [6.704, 5.073, 23.234], [1.516, 5.152, 20.073], [4.956, 9.025, 23.598], [4.864, 2.606, 19.96], [4.956, 7.657, 22.128], [3.512, 6.423, 14.429], [3.2, 3.822, 21.648], [6.704, 6.54, 21.839], [10.208, 3.822, 21.651], [10.204, 5.071, 23.237], [3.202, 1.293, 21.843], [8.359, 1.767, 17.847], [4.951, 3.776, 23.598], [1.457, 9.021, 23.6], [6.525, 8.055, 17.813], [10.203, 6.541, 21.844], [6.776, 0.245, 17.959], [1.456, 3.775, 23.61], [1.453, 0.964, 23.66], [8.454, 0.968, 23.659], [4.782, 10.419, 19.434], [8.451, 6.219, 23.657], [6.711, 3.82, 21.651], [4.955, 0.966, 23.652], [4.675, 5.1, 19.425], [4.955, 2.407, 22.127], [6.712, 9.07, 21.645], [1.689, 3.227, 16.564], [1.454, 7.656, 22.125], [1.453, 6.218, 23.658], [8.455, 7.658, 22.126], [1.33, 6.492, 18.616], [3.221, 4.059, 15.239], [10.432, 7.905, 18.174], [3.067, 10.243, 17.486], [1.514, 7.86, 20.106], [10.204, 10.318, 23.231], [3.132, 9.171, 19.502], [1.558, 10.343, 19.653], [6.44, 2.708, 17.978], [3.206, 6.542, 21.843], [6.707, 10.322, 23.23], [10.206, 9.071, 21.644], [9.014, 0.318, 19.158], [6.487, 3.982, 19.523], [8.366, 8.098, 19.824], [1.454, 2.409, 22.134], [8.456, 2.411, 22.132], [3.203, 10.318, 23.23], [8.459, 3.776, 23.609], [0.057, 2.715, 17.794], [9.89, 5.526, 18.58], [3.203, 5.07, 23.235], [6.708, 1.292, 21.84], [2.103, 4.782, 17.718], [4.956, 6.218, 23.66], [8.458, 9.025, 23.601], [5.073, 6.635, 18.202], [3.204, 9.07, 21.643], [3.165, 7.5, 18.18], [1.936, 10.137, 13.08], [5.528, 0.216, 14.506], [2.025, 9.215, 15.471], [5.517, 4.83, 14.22], [10.486, 4.246, 15.397], [1.931, 10.396, 16.499], [1.884, 1.247, 15.81], [8.693, 5.925, 16.077], [0.495, 10.145, 17.096], [4.19, 5.285, 15.078], [6.819, 9.967, 14.631], [4.821, 5.634, 16.464], [6.981, 9.42, 16.461], [8.339, 3.456, 16.492], [8.498, 10.305, 13.34], [9.556, 2.716, 12.933], [8.955, 4.492, 15.602], [5.678, 1.248, 13.309], [8.862, 0.81, 16.167], [1.119, 5.046, 13.923]]}, "structure_after_r2SCAN": {"cell_angstrom": [10.5, 10.5, 29.0], "elements": "O Si Si Si O O O Si O O O O O O O Si O O Si Si O O Si O O Si O O Si O Si O Si O Si O O O Si O O O O O Si Si O O O Si O O O O Si O O Si O O O O O Si O Si O Si Si Si O O O O O Hf O Hf O O Hf Hf Hf Hf Hf O O O Hf O O O O Hf O Hf O O O O O O O O O O O O O Hf O Hf Hf O Hf Hf O O O O Hf Hf O O O Hf O O Hf O Hf Hf Hf O O O Hf O O O O Hf O O O P O O O P O O O P O O Li O Li Li P O O Li", "tags": "11101010011010101100010010001110100001111110111101101010100001010011101011112111111121212122222122121222122212212221111121112221112222112212212111111111111111111111", "positions_angstrom": [[3.306, 8.066, 11.915], [7.408, 9.884, 10.281], [1.917, 7.235, 11.953], [6.634, 8.382, 7.597], [8.232, 4.282, 14.001], [3.826, 2.789, 8.912], [6.554, 0.716, 10.681], [9.465, 2.589, 8.365], [0.504, 2.255, 7.901], [1.073, 7.634, 13.316], [0.978, 7.652, 10.696], [0.215, 10.23, 7.859], [7.385, 8.932, 11.642], [9.564, 5.928, 6.178], [4.15, -0.003, 11.38], [0.152, 10.073, 6.223], [0.287, 3.923, 12.53], [6.761, 4.45, 11.726], [8.408, 1.641, 5.928], [4.251, 2.934, 7.372], [5.741, 6.997, 7.599], [5.082, 0.808, 15.628], [5.97, 5.375, 7.52], [7.142, 5.053, 6.456], [6.295, 6.763, 10.675], [5.689, 0.572, 6.19], [8.088, 7.968, 7.054], [10.138, 7.206, 8.488], [9.864, 0.938, 10.68], [2.07, 5.648, 11.995], [5.981, 5.193, 10.468], [8.391, 1.663, 7.563], [3.718, 3.443, 10.363], [6.766, 9.087, 9.039], [2.854, 0.858, 6.236], [1.548, 0.157, 5.564], [4.211, 0.313, 5.52], [0.911, 0.758, 10.084], [10.298, 6.756, 10.012], [8.927, 6.951, 10.869], [4.385, 4.917, 10.495], [10.173, 9.598, 14.387], [2.164, 3.429, 10.705], [4.683, 4.481, 7.073], [1.139, 9.118, 13.918], [3.466, 9.565, 12.48], [7.356, 6.603, 13.049], [9.342, 2.33, 9.951], [3.076, 2.492, 6.311], [6.931, 5.033, 13.26], [0.267, 5.209, 10.125], [6.43, 4.784, 8.956], [8.939, 10.249, 10.003], [9.149, 4.119, 7.968], [7.524, 7.309, 11.583], [2.651, 0.53, 7.846], [4.42, 9.671, 13.821], [9.586, 7.378, 6.955], [9.504, 0.503, 5.53], [8.792, 3.213, 5.529], [6.974, 1.133, 5.34], [4.651, 2.544, 11.322], [6.045, 9.573, 6.684], [5.29, 1.123, 11.59], [5.433, 1.809, 7.227], [8.686, 4.574, 6.475], [9.58, 0.976, 12.232], [9.646, 9.866, 15.928], [1.099, 4.478, 11.321], [1.196, 0.878, 8.48], [8.733, 8.67, 16.417], [10.424, 8.464, 6.057], [8.482, 2.969, 19.499], [3.305, 2.469, 17.562], [1.534, 2.552, 19.813], [8.606, 6.942, 17.667], [10.25, 1.224, 21.588], [3.107, 3.712, 19.254], [5.11, 7.846, 19.723], [7.087, 5.61, 18.378], [4.969, 1.264, 17.778], [10.447, 3.742, 19.263], [10.396, 9.351, 19.301], [6.674, 9.217, 19.204], [6.75, 5.003, 22.976], [1.56, 5.088, 19.83], [5.002, 8.955, 23.341], [4.91, 2.519, 19.702], [5.002, 7.587, 21.87], [3.581, 6.404, 14.241], [3.246, 3.753, 21.39], [6.75, 6.471, 21.582], [10.254, 3.752, 21.393], [10.25, 5.002, 22.979], [3.248, 1.223, 21.585], [8.387, 1.701, 17.62], [4.997, 3.706, 23.341], [1.503, 8.952, 23.342], [6.554, 7.982, 17.578], [10.249, 6.471, 21.586], [6.824, 0.185, 17.749], [1.502, 3.705, 23.353], [1.499, 0.894, 23.403], [8.5, 0.898, 23.402], [4.829, 10.326, 19.208], [8.497, 6.15, 23.4], [6.757, 3.75, 21.393], [5.001, 0.896, 23.395], [4.729, 5.021, 19.195], [5.001, 2.337, 21.869], [6.758, 9.0, 21.387], [1.724, 3.141, 16.334], [1.5, 7.586, 21.868], [1.499, 6.148, 23.4], [8.501, 7.589, 21.868], [1.381, 6.417, 18.365], [3.192, 4.033, 14.975], [10.496, 7.824, 17.906], [3.093, 10.181, 17.283], [1.55, 7.788, 19.85], [10.25, 10.249, 22.973], [3.168, 9.098, 19.256], [1.6, 10.264, 19.431], [6.471, 2.649, 17.722], [3.252, 6.472, 21.586], [6.753, 10.252, 22.972], [10.252, 9.001, 21.386], [9.079, 0.256, 18.909], [6.532, 3.914, 19.264], [8.42, 8.032, 19.577], [1.5, 2.339, 21.877], [8.502, 2.341, 21.875], [3.249, 10.248, 22.972], [8.505, 3.706, 23.352], [0.121, 2.635, 17.557], [9.932, 5.454, 18.339], [3.249, 5.001, 22.977], [6.754, 1.223, 21.582], [2.14, 4.692, 17.488], [5.002, 6.148, 23.403], [8.504, 8.955, 23.343], [5.116, 6.563, 17.982], [3.25, 9.0, 21.385], [3.216, 7.422, 17.942], [1.961, 10.055, 12.886], [5.551, 0.141, 14.347], [2.072, 9.145, 15.282], [5.54, 4.751, 14.064], [10.536, 4.207, 15.223], [1.972, 10.338, 16.284], [1.934, 1.172, 15.569], [8.744, 5.897, 15.85], [0.535, 10.096, 16.889], [4.203, 5.229, 14.879], [6.842, 9.897, 14.473], [4.81, 5.522, 16.28], [6.997, 9.339, 16.266], [8.402, 3.438, 16.336], [8.493, 10.269, 13.246], [9.538, 2.717, 12.887], [9.014, 4.455, 15.426], [5.708, 1.198, 13.188], [8.922, 0.779, 15.928], [1.288, 4.968, 13.819]]}, "run_times": ["melt and quench of 2 cells with the learned potential PET-MAD, 64 runs (164 atoms): 2,331 to 5,961 s each on 4 vCPUs (AMD EPYC, Intel Xeon).", "r²SCAN relaxation, 128 runs (164 atoms): 110 to 1,378 s each on 16 vCPUs (AMD EPYC, Intel Xeon).", "HSE06 single point, 4 runs (164 atoms): 411 to 694 s each on 16 vCPUs (AMD EPYC, Intel Xeon)."]}